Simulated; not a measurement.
{"title": "Diffusion of Ir through TaC, by C vacancies", "series": ["Guests in TaC, on the C site", "Ir in conducting carbides, on a non-metal's site"], "method": "Plane-wave PAW DFT in our DFT code, in a neutral periodic cell of the ideal crystal, of fixed size, at 0 K, with no zero-point energy or spin–orbit coupling. The learned potential PET-OMat-S 1.0 proposed starting structures, and gives none of the values. r²SCAN relaxed them with quicker settings: a 2×2×2 k-mesh, a smearing of 0.2 eV, coarser grids, larger cores for a host's late metals, and plane waves that fade out around 390 eV. r²SCAN's energies are single points at those structures, on a 5×5×5 mesh (interpolated from a coarser one) with that cutoff at 570 eV and a search for lower electronic and magnetic states, and are extrapolated from a smearing of 0.1 eV to none. PBEsol, RPBE and optB86b-vdW gave single points on the coarse mesh, with spin only where r²SCAN has moments and with those structures stretched to each one's own lattice, and take r²SCAN's correction for the mesh. Tantalum has 13 valence electrons.", "search": "The potential found 7 forms and tried 65 paths between them. r²SCAN then made 8 relaxations, screened the saddles that could matter by single points, and made 3 climbing-image elastic bands, from bent starts. No saddle's vibrations were calculated. The search allows one vacancy, within 5.7 Å of the guest, and at most one host atom on a wrong site, so it leaves out clusters of vacancies. This is diffusion through the perfect lattice, while in a real film grain boundaries are often much faster.", "definitions": "The migration barrier is the highest saddle of the lowest path found on which the guest can travel without end, over the defect's lowest form. The pair has to travel as a whole, so the vacancy must also get round the guest, or leave it and come back. A binding energy is positive where the two attract. The activation energies are the highest saddle over the lone guest on its site, with and without the cost of making the vacancy, and hold at low temperature while few guests are paired. But where a vacancy costs less than the binding energy, most guests on these sites are paired in equilibrium, so the one with equilibrium vacancies counts from the pair, and equals the migration barrier. Clusters aren't allowed for. A guest that prefers another sort of site has to pay that difference too. A removed host atom goes to a reservoir at either of two limits. Each is where the host meets that pure element (body-centred cubic Ta; diamond) or, if that comes first, where the other element's vacancies cost nothing. Each method has its own limits, which are named as in r²SCAN. These are outer bounds, which ignore antisites, the host's other compounds and any that the guest would form. A relaxation volume is by how much the defect would swell a free crystal, and directions are on the conventional cell's three axes.", "known_errors": "Against measurements, the main method's activation energies with equilibrium vacancies, taken at a pure element's chemical potential or midway between the two and not at these records' narrower limits, were 51% off on average (2.25 eV, and at worst 101% too high, for Mo in MoSi₂) for 10 cases in TiC, ZrC, NbC, NiAl, MoSi₂, TiSi₂, CoSi₂ and TiN, and 9 were too high. That misses our mark for the values. The other functionals erred alike. The cell's size and the search's limits explain a part. The rest, which wasn't tested, is probably that real samples are off stoichiometry, and diffuse by clusters of defects or along boundaries. So diffusion in a real film may be many decades faster. The barrier wasn't checked apart from the other terms. In tests, a final mesh 1.6 times as dense moved 9 barriers by 0.01 eV on average (0.4% of their size, and 0.03 eV at most), and 21 vacancies' formation energies by 0.03 eV on average (1.4% of their size, and 0.13 eV at most). Cells of twice the size moved 14 barriers by 0.09 eV on average (3.0% of their size, and 0.39 eV at most), and 12 vacancies' formation energies by 0.07 eV on average (2.3% of their size, and 0.29 eV at most). VASP in our DFT code's place moved 7 barriers by 0.01 eV on average (0.3% of their size, and 0.02 eV at most), and 4 vacancies' formation energies by 0.01 eV on average (0.3% of their size, and 0.02 eV at most). The search can miss a lower path or form. Of 53 routes that a test searched again, twice as hard and with other potentials, 4 ended with a saddle or a resting form over 0.1 eV lower, and 2 with one that much higher, by up to 23% of the barrier. Binding energies are less sure in proportion. The denser mesh moved 7 of them by 0.03 eV on average (9% of their size, and 0.06 eV at most), and the larger cells moved 10 by 0.04 eV (10%, and 0.14 eV at most).", "host": {"name": "TaC", "structure": "rock salt", "space_group": "Fm-3m (225)", "r²SCAN lattice constants, Å": [4.462, 4.462, 4.462], "r²SCAN bulk modulus, GPa": 336, "supercell": "128 sites, at least 12.62 Å from their images", "formation energy, eV per atom": {"r²SCAN": -0.74, "PBEsol": -0.68, "RPBE": -0.65, "optB86b-vdW": -0.7}, "r²SCAN mean Bader charges, e": {"Ta": 2.0, "C": -2.0}, "r²SCAN chemical potentials, in eV from the pure elements'": {"Ta-rich (where C vacancies cost nothing)": {"Ta": -0.85, "C": -0.63}, "C-rich": {"Ta": -1.48, "C": 0.0}}}, "values": {"migration barrier, eV": {"r²SCAN": 3.08, "PBEsol": 2.94, "RPBE": 2.81, "optB86b-vdW": 3.03}, "vacancy's formation energy, eV": {"against pure C": {"r²SCAN": 0.63, "PBEsol": 0.43, "RPBE": 0.42, "optB86b-vdW": 0.6}, "Ta-rich (where C vacancies cost nothing)": {"r²SCAN": 0.0, "PBEsol": 0.0, "RPBE": 0.0, "optB86b-vdW": 0.0}, "C-rich": {"r²SCAN": 0.63, "PBEsol": 0.43, "RPBE": 0.42, "optB86b-vdW": 0.6}}, "activation energy with equilibrium vacancies, eV": {"Ta-rich (where C vacancies cost nothing)": {"r²SCAN": 3.08, "PBEsol": 2.94, "RPBE": 2.81, "optB86b-vdW": 3.03}, "C-rich": {"r²SCAN": 3.59, "PBEsol": 3.24, "RPBE": 3.07, "optB86b-vdW": 3.49}}, "binding energy of the lowest pair, eV": {"r²SCAN": 0.12, "PBEsol": 0.13, "RPBE": 0.15, "optB86b-vdW": 0.14}, "activation energy at a fixed concentration of vacancies, eV": {"r²SCAN": 2.96, "PBEsol": 2.81, "RPBE": 2.66, "optB86b-vdW": 2.9}, "r²SCAN binding energy of a pair 5.46 Å apart, eV": 0.12, "the path's highest hop that moves the guest": {"in which": "the guest moves 2.92 Å", "its top over the lowest pair, eV": {"r²SCAN": 2.08, "PBEsol": 2.17, "RPBE": 1.94, "optB86b-vdW": 2.2}}, "directions": "That barrier is for travel in all three dimensions.", "agreement": "r²SCAN, PBEsol, RPBE and optB86b-vdW put the migration barrier from 2.81 to 3.08 eV, a spread of 9% of r²SCAN's value."}, "rates": {"about": "Each is log₁₀ of a rate in s⁻¹, as ν exp(−E/kT) with that functional's energy. ν is 11 THz, the frequency in a sine-shaped well of the limiting hop's r²SCAN height, length and mass. That leaves out the entropy and the number of equivalent hops, which can add two or more decades, and an error of 0.1 eV is 0.75 decades at 400 °C.", "one pair's passages over the highest saddle": {"100 °C": {"r²SCAN": -28.5, "PBEsol": -26.7, "RPBE": -24.9, "optB86b-vdW": -27.9}, "400 °C": {"r²SCAN": -10.0, "PBEsol": -9.0, "RPBE": -8.0, "optB86b-vdW": -9.7}, "800 °C": {"r²SCAN": -1.4, "PBEsol": -0.8, "RPBE": -0.2, "optB86b-vdW": -1.2}}}, "the lowest form, in r²SCAN": {"form": "The guest is on a site of C, 0.01 Å from its centre. Empty site: C (5.5 Å from the guest).", "guest's nearest atoms' distances, Å": {"Ta": [2.44, 2.44, 2.46, 2.46, 2.46, 2.46], "C": [3.17, 3.18, 3.18]}, "guest's Bader charge, e": -1.55, "guest's Bader volume, Å³": 18.3, "guest's moment, μB": 0.0, "relaxation volume, Å³": 13.7, "atoms around the guest (x y z from it, Å)": "Ta 0.01 -2.44 -0.01; Ta -2.44 0.01 0.00; Ta 0.02 0.02 -2.46; Ta 2.46 0.00 0.00; Ta 0.00 2.46 0.00; Ta 0.04 0.04 2.46; C -2.24 -2.24 -0.01; C -2.24 0.01 2.25; C 0.01 -2.24 2.25; C -2.24 2.26 0.00; C 2.26 -2.24 0.00; C 0.00 -2.25 -2.26; C -2.25 0.00 -2.26; C 2.26 2.26 0.00; C 2.26 0.02 2.25; C 0.02 2.26 2.25; C 2.26 0.00 -2.25; C 0.00 2.26 -2.25"}, "the highest saddle, in r²SCAN": {"on a hop in which": "an atom of C moves 3.17 Å", "that atom's nearest atoms' distances, Å": {"Ir": [2.02], "Ta": [2.03, 2.03, 2.13, 2.54], "C": [2.45]}, "guest's nearest atoms' distances, Å": {"C": [2.02], "Ta": [2.43, 2.43, 2.45, 2.47, 2.51, 2.51]}, "guest's Bader charge, e": -1.31, "guest's Bader volume, Å³": 17.4, "guest's moment, μB": 0.0, "relaxation volume, Å³": 18.9, "atoms around the guest (x y z from it, Å)": "C 1.25 1.39 0.76; Ta 0.00 -0.08 -2.43; Ta -2.43 -0.08 0.01; Ta 0.05 -0.08 2.45; Ta -0.02 -2.47 -0.02; Ta 2.51 -0.15 -0.01; Ta -0.20 2.50 -0.14; C -0.03 2.22 -2.25; C 2.25 -0.05 -2.23; C -2.24 -0.05 2.25; C -2.30 2.21 -0.01; C -2.26 -0.06 -2.25; C 0.00 -2.28 2.26; C 0.00 -2.31 -2.25; C 2.25 -2.31 0.00; C -2.26 -2.31 0.00; C 2.31 -0.15 2.33"}, "path": {"about": "Energies here are r²SCAN's with the quicker settings, over form A, which is the lowest with the final ones. These hops can be repeated without end, and each round advances the guest by 1.58 Å along [1 1 0] on average.", "forms": {"A": {"energy, eV": 0.0, "form": "The guest is on a site of C, 0.01 Å from its centre. Empty site: C (5.5 Å from the guest)."}, "B": {"energy, eV": 0.27, "form": "The guest is on a site of C, 0.12 Å from its centre. Empty site: C (3.0 Å from the guest)."}}, "hops": [{"from": "B", "to": "B", "in which": "an atom of C moves 3.17 Å", "top, eV": 3.14}, {"from": "B", "to": "B", "in which": "the guest moves 2.92 Å", "top, eV": 2.14}]}, "run_times": ["r²SCAN relaxation of the perfect supercell, in our DFT code (128 atoms): 65 s on 16 vCPUs (AMD EPYC).", "r²SCAN single points at the full cutoff, on the fine mesh with a search for lower electronic states, and on the coarse mesh, in our DFT code, 2 runs (127 to 128 atoms): 830 to 880 s each on 32 vCPUs (Intel Xeon).", "single points in PBEsol, RPBE, optB86b-vdW, in our DFT code, 2 runs (127 to 128 atoms): 222 to 298 s each on 8 vCPUs (AMD EPYC).", "relaxations of a reference crystal or molecule in each functional, in our DFT code, 8 runs (1 to 8 atoms): 8 to 24 s each on 8 vCPUs (AMD EPYC).", "a search for forms and paths with the learned potential PET-OMat-S 1.0, which only proposes structures (127 atoms): 1,349 s on 8 vCPUs (AMD EPYC).", "a stretch of the search for the lowest path, which is many r²SCAN relaxations and elastic bands, in our DFT code (127 atoms): 81 s on one H100.", "r²SCAN single points at the full cutoff, on the fine mesh with a search for lower electronic states, and on the coarse mesh, in our DFT code, 5 runs (127 to 128 atoms): 39 to 63 s each on one H100.", "single points in PBEsol, RPBE, optB86b-vdW, in our DFT code, 2 runs (127 to 128 atoms): 12 to 25 s each on one H100.", "a search for single sites' forms with the learned potential PET-OMat-S 1.0, which only proposes structures, 2 runs (127 to 128 atoms): 66 to 240 s each on 4 vCPUs (Intel Xeon).", "r²SCAN relaxations of one site, in our DFT code, 2 runs (127 to 128 atoms): 63 to 215 s each on 8 vCPUs (AMD EPYC, AMD EPYC 9755)."]}